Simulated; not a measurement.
{"series": "Knocking O, kicked with any ligands of its own, off wurtzite ZnO, along the normal", "what_changes": "the face and its ending, and with them the slab", "about": "These values are gathered from the members' own records, and the series may have further members that aren't given here. A pair of members is compared in the methods that have both. The methods disagree on it if two put it in opposite orders, each by more than any stated margin, and it's otherwise too close to tell if one is within that margin. Signs are counted likewise. A percentage is null where the mean size is within the margin. Agreement between methods doesn't show that they're right.", "quantities": [{"quantity": "the least kick that takes it off, in eV", "methods_and_checks": ["Molecular dynamics in r²SCAN in VASP, on few k-points, with each threshold found to within 3%. Where surfaces are compared, each has one site, chosen for its few bonds to the host, and beside a foreign atom if any is. It needn't be the easiest site. A group's atoms all get the same velocity, and the threshold for a recoil of just one of them could be quite different. A sample was searched again in other functionals. Three thresholds in r²SCAN were checked against electron-beam damage. A threshold's largest part is the energy to free an atom, which was checked by 24 elements' cohesive energies, without zero-point or spin–orbit terms. In r²SCAN those are a mean of 0.36 eV (6%) off, and the differences between elements 0.51 eV (25%), of which 94% have the right sign. The three thresholds meet the marks that were set beforehand, and those differences miss theirs, of 20%. Neither check has a surface of this sort, so it's unchecked."], "members": [{"member": "a rearranged form of fluorinated wurtzite ZnO(10-10), with F: O from atom 134, with 3 bonds to Zn", "r²SCAN": 7.09}, {"member": "bare wurtzite ZnO(10-10): O from atom 120, with 3 bonds to Zn", "r²SCAN": 6.89}, {"member": "fluorinated wurtzite ZnO(0001), with 5.6 bridging F per nm²: O from atom 78, with 4 bonds to Zn", "r²SCAN": 8.73}, {"member": "hydroxylated wurtzite ZnO(0001), with 5.6 bridging OH per nm²: OH from atom 107, with 3 bonds to Zn", "note": "Its own record lists doubts.", "r²SCAN": 4.3}]}, {"quantity": "the frozen removal energy, in eV", "methods_and_checks": ["In VASP, on few k-points. The energy to take the kicked atoms far away with every atom frozen, theirs and the slab's, as single points on the r²SCAN structure. The slab and the free atoms are each neutral, and each the lowest that a few starting spins led to. The other methods start from r²SCAN's electronic states, and only rVV10 has long-range dispersion. Nothing relaxes, so it's more than a desorption energy. It can't be measured."], "members": [{"member": "a rearranged form of fluorinated wurtzite ZnO(10-10), with F: O from atom 134, with 3 bonds to Zn", "r²SCAN": 6.69, "r²SCAN+rVV10": 6.77, "PBEsol": 6.89, "RPBE": 5.89, "HSE06": 6.41}, {"member": "bare wurtzite ZnO(10-10): O from atom 120, with 3 bonds to Zn", "r²SCAN": 6.25, "r²SCAN+rVV10": 6.32, "PBEsol": 6.48, "RPBE": 5.47, "HSE06": 6.0}, {"member": "fluorinated wurtzite ZnO(0001), with 5.6 bridging F per nm²: O from atom 78, with 4 bonds to Zn", "r²SCAN": 6.97, "r²SCAN+rVV10": 7.06, "PBEsol": 7.08, "RPBE": 6.04, "HSE06": 6.67}, {"member": "hydroxylated wurtzite ZnO(0001), with 5.6 bridging OH per nm²: OH from atom 107, with 3 bonds to Zn", "note": "Its own record lists doubts.", "r²SCAN": 4.3, "r²SCAN+rVV10": 4.38, "PBEsol": 4.23, "RPBE": 3.57, "HSE06": 4.27}], "agreement": {"margin": 0.1, "all methods": {"on_each_member's_sign": {"agree": 4, "disagree": 0}, "on_each_pair's_order": {"agree": 6, "disagree": 0}}, "r²SCAN+rVV10 against r²SCAN": {"on_each_member's_sign": {"agree": 4, "disagree": 0}, "on_each_pair's_order": {"agree": 6, "disagree": 0}, "mean_difference": 0.08, "mean_absolute_difference_as_percent_of_the_mean_size": 1.3, "mean_absolute_difference_in_changes_between_members_as_percent_of_their_mean_size": 0.7}, "PBEsol against r²SCAN": {"on_each_member's_sign": {"agree": 4, "disagree": 0}, "on_each_pair's_order": {"agree": 6, "disagree": 0}, "mean_difference": 0.118, "mean_absolute_difference_as_percent_of_the_mean_size": 2.5, "mean_absolute_difference_in_changes_between_members_as_percent_of_their_mean_size": 11.7}, "RPBE against r²SCAN": {"on_each_member's_sign": {"agree": 4, "disagree": 0}, "on_each_pair's_order": {"agree": 6, "disagree": 0}, "mean_difference": -0.81, "mean_absolute_difference_as_percent_of_the_mean_size": 13.4, "mean_absolute_difference_in_changes_between_members_as_percent_of_their_mean_size": 7.3}, "HSE06 against r²SCAN": {"on_each_member's_sign": {"agree": 4, "disagree": 0}, "on_each_pair's_order": {"agree": 6, "disagree": 0}, "mean_difference": -0.215, "mean_absolute_difference_as_percent_of_the_mean_size": 3.6, "mean_absolute_difference_in_changes_between_members_as_percent_of_their_mean_size": 9.9}}}]}